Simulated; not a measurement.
{"formula": "La4MgIn2", "space_group": "R-3m", "property": "relaxed structure and formation energy", "method": {"name": "r²SCAN", "program": "dft", "known_error": "On alloys and other crystals with few anions or none in our tests, it missed measured formation enthalpies by 0.05 eV per atom and volumes by 1.5% on average. Its competing phases and elements may have used any of our builds. Put on one zero, their energies agreed within 0.13 meV per atom in nine of ten, but about one magnetic run in fifty ended in another state."}, "notes": ["A learned potential took the relaxation's first steps, and DFT finished it. No distortion of lower symmetry was looked for, except any that an order of spins or orbitals brings, so the crystal may be unstable against one.", "The hull is built from a list of measured and predicted phases of these elements, in the same method. Most of those were relaxed by a learned potential and then loosely by DFT, which in a few left the potential's cell as it was.", "The states at the Fermi level are averaged over about 0.1 eV.", "A label such as La1 counts that element's sites, in the structure's order.", "The formation energy is relative to double hcp La, hcp Mg and tetragonal In.", "Our list of phases has no other structure of this formula, so none was compared."], "caution": "Some of these results are doubtful; see the notes after them.", "structure": {"cell": {"a": 5.534, "c": 26.524}, "sites": [["La", "6c", 0, 0, 0.132], ["La", "6c", 0, 0, 0.3854], ["Mg", "3a", 0, 0, 0], ["In", "6c", 0, 0, 0.2574]], "relaxed_in": "r²SCAN", "before_relaxation": {"source": "a calculated one from the Alexandria database", "space_group": "R-3m", "cell": {"a": 5.516, "c": 26.506}, "sites": [["La", "6c", 0, 0, 0.1319], ["La", "6c", 0, 0, 0.3845], ["Mg", "3a", 0, 0, 0], ["In", "6c", 0, 0, 0.2568]]}}, "values": {"formation_energy_eV_per_atom": -0.384, "energy_above_hull_meV_per_atom": 72, "cohesive_energy_eV_per_atom": 3.56, "band_gap_eV": 0.0, "states_at_fermi_level_per_eV_per_atom": 0.62, "unenhanced_sommerfeld_coefficient_mJ_per_K2_per_mol_of_atoms": 1.46, "density_g_per_cm3": 5.73, "volume_Å3_per_atom": 33.5, "magnetic_order": "antiferromagnetic", "kind_of_order_is_decided_in_this_method": false, "net_moment_μB_per_formula_unit": 0.0, "dimensions_of_bonding": 3, "is_polar": false, "nearest_neighbours_Å": {"La–In": 3.26, "La–Mg": 3.48}, "neighbours": {"La1": "4 In (1 at 3.33 and 3 at 3.52 Å), 1 Mg at 3.50 Å and 6 La (3 at 3.69 and 3 at 3.83 Å)", "La2": "4 In (3 at 3.26 and 1 at 3.39 Å), 3 Mg at 3.48 Å and 3 La at 3.83 Å", "Mg": "8 La (6 at 3.48 and 2 at 3.50 Å)", "In": "8 La at 3.26 to 3.52 Å"}, "shortest_distances_of_other_pairs_Å": {"Mg–In": 3.78}, "lowest_mixture_of_other_formulas": [{"formula": "La3In", "space_group": "P6_3/mmc", "share_of_atoms": 0.571, "formation_energy_eV_per_atom": -0.392, "structure_is_by_analogy": true}, {"formula": "LaMgIn", "space_group": "P-62m", "share_of_atoms": 0.429, "formation_energy_eV_per_atom": -0.542, "structure_is_by_analogy": true}], "energy_above_that_mixture_meV_per_atom": 72}, "notes_on_the_results": {"notes": ["The La₃In in the mixture lies 6 meV per atom below a measured form, which is in space group Pm-3m (COD 1538828).", "The magnetic order is undecided, since the lowest states are too close to rank with confidence. DFT often gives a metal weak moments that the real one lacks, so this one's may not be real."]}, "run_times": {"relaxation_and_ground_state": ["The learned potential PET-MAD, first guess at the structure, which DFT may not use (7 atoms): 10 s on 4 vCPUs (AMD EPYC).", "r²SCAN single point, 6 runs (7 atoms): from 7 s (196 k-points, light settings) to 1.8 min (196 k-points, spin-polarised, light settings) on 4 vCPUs (Intel Xeon), summing to 4.8 min.", "r²SCAN single point, 8 runs (spin-polarised): from 12 s (14 atoms, 98 k-points, light settings) to 80 s (28 atoms, 64 k-points, light settings) on 16 vCPUs, summing to 3.5 min.", "r²SCAN relaxation (7 atoms, 196 k-points, spin-polarised, 4 steps): 11 s on 16 vCPUs (AMD EPYC).", "r²SCAN single point with band energies (14 atoms, 196 k-points, bands at 59 k-points, spin-polarised): 26 s on 16 vCPUs (AMD EPYC).", "Together these used 85 vCPU-minutes."]}}